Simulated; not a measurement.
{"formula": "Ca3SbAs", "space_group": "Cmce", "property": "electric field gradients and quadrupole couplings", "method": {"name": "r²SCAN+rVV10", "program": "dft", "known_error": "In our tests on 74 crystals, 83 quadrupole couplings of various elements lay typically 10% from the measured ones, and within 25% four times in five, though small ones can be far off."}, "notes": ["The gradients are for atoms at rest. Vzz is the tensor's principal value of largest size. A coupling is the size of eQVzz/h, for the isotope's tabulated quadrupole moment Q (Stone, IAEA, INDC(NDS)-0833, 2021). A site's number counts its element's sites in the structure's order.", "Spin–orbit coupling is left out, which can move the gradients at and beside Sb. In our tests it moved some heavy elements' by next to nothing, and Bi's in Bi₂Se₃ by over half.", "The remaining notes are on the crystal's structure and ground state.", "The ground state's two gaps alone don't show whether spin–orbit coupling has inverted the bands."], "caution": "The crystal's structure or ground state is in some doubt; see the notes after the results.", "values": {"sites": {"Ca1": {"Vzz_1e21_V_per_m2": -2.86, "asymmetry": 0.26, "isotope": "43Ca", "quadrupole_coupling_size_MHz": 2.82, "highest_NQR_line_MHz": 0.6}, "Ca2": {"Vzz_1e21_V_per_m2": 2.38, "asymmetry": 0.64, "isotope": "43Ca", "quadrupole_coupling_size_MHz": 2.35, "highest_NQR_line_MHz": 0.481}, "Sb": {"Vzz_1e21_V_per_m2": -6.76, "asymmetry": 0.68, "isotope": "121Sb", "quadrupole_coupling_size_MHz": 88.8, "highest_NQR_line_MHz": 24.8}, "As": {"Vzz_1e21_V_per_m2": 5.54, "asymmetry": 0.58, "Vzz_axis": "at 75° to its shortest bond (to Ca)", "isotope": "75As", "quadrupole_coupling_size_MHz": 41.7, "highest_NQR_line_MHz": 22.0}}}, "structure": {"cell": {"a": 13.381, "b": 10.853, "c": 8.15}, "sites": [["Ca", "8f", 0, 0.0722, 0.1833], ["Ca", "16g", 0.1495, 0.1713, 0.5919], ["Sb", "8e", 0.25, 0.0847, 0.25], ["As", "8f", 0, 0.1966, 0.8675]], "relaxed_in": "r²SCAN+rVV10", "starting_structure": "a calculated one from the Alexandria database"}, "ground_state": {"method": "r²SCAN+rVV10", "program": "dft", "energy_above_hull_meV_per_atom": 94, "magnetic_order": "none"}, "notes_on_the_results": {"notes": ["By Löwdin's projections, As's p orbital along the axis of Vzz holds 1.40 electrons, and the two across it 1.45 each on average. These counts move charge from anions to cations, so they compare only between sites with like neighbours, and to about 0.03 electron. In our tests an imbalance of under 0.2 electron followed the gradient poorly.", "The remaining notes are on the crystal's structure and ground state.", "Another structure of this formula, one from Alexandria in space group Pmmn, lies 88 meV per atom below the crystal.", "In r²SCAN+rVV10, a gap as narrow as this crystal's is often half the real one, or less."]}, "run_times": {"this_property": ["r²SCAN+rVV10 single point with electric field gradients (20 atoms, 72 k-points): 11 s on 16 vCPUs (AMD EPYC).", "r²SCAN+rVV10 single point (20 atoms, 72 k-points): 42 s on 16 vCPUs (Intel Xeon).", "Together these used 14 vCPU-minutes."]}}